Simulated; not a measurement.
{"formula": "AgCu2NbSe4", "space_group": "P-42m", "property": "point defect", "of": {"defect": "interstitial H"}, "method": {"name": "HSE06 supercell at one k-point, with the atoms held where r²SCAN+rVV10 left them after a search in PBEsol, and corrected for its size", "program": "VASP 6.6.1, with our DFT code for the band gap and the permittivities, and pydefect 0.10.1 for the correction", "known_error": "Hydrogen's levels were 0.09 eV from measured ones on average in eight semiconductors."}, "notes": ["Charges from +1 to −1 were calculated, in a supercell of 48 atoms whose images lie 10.0 Å apart. There, at one mean-value k-point, away from Γ, VASP relaxed eleven defect structures with PBEsol, and then, with r²SCAN+rVV10, the best at each charge that the defect held. A relaxation stops, often at its first step in the second functional, once it is predicted to gain under 4 meV more in the first or 8 meV in the second, and that gain is counted. One that runs out of steps may have up to 50 meV left. The size correction (after Kumagai and Oba) uses a static permittivity of 6.4 to 7.2 by axis.", "Only its likeliest places were calculated, so a lower one may have been missed. Only the nearest neighbours are listed, so longer bonds may be left out.", "The remaining notes are on the crystal's structure and ground state.", "r²SCAN+rVV10 puts Cu's and Ag's filled d levels too high, so such a compound's gap is typically 0.6 to 1.1 eV too narrow, and can close."], "caution": "Some of these results are doubtful; see the notes after them.", "structure": {"cell": {"a": 5.649, "c": 6.034}, "sites": [["Ag", "1a", 0, 0, 0], ["Cu", "2f", 0.5, 0, 0.5], ["Nb", "1c", 0, 0, 0.5], ["Se", "4n", 0.2566, 0.2566, 0.274]], "relaxed_in": "r²SCAN+rVV10", "starting_structure": "a calculated one, made by putting other elements into a structure from the Materials Project or the Crystallography Open Database and relaxing it with the learned potential PET-OMat"}, "values": {"host_band_gap_eV": 2.02, "stable_charges": [1, 0, -1], "transition_levels": [{"charges": "+1/0", "above_valence_band_eV": 1.03, "below_conduction_band_eV": 0.99}, {"charges": "0/-1", "above_valence_band_eV": 1.18, "below_conduction_band_eV": 0.84}]}, "ground_state": {"method": "r²SCAN+rVV10", "program": "our DFT code", "energy_above_hull_meV_per_atom": 0, "magnetic_order": "none"}, "notes_on_the_results": {"notes": ["VASP then ran HSE06 on three of the defect's structures and on the perfect cell, with the atoms held. Those are the states that were stable in r²SCAN or might become so, and the hybrid hasn't tested any other charge. The valence-band top is the perfect cell's highest level, moved by r²SCAN's step from its k-point to the true top, and the gap of 2.0 eV is HSE06's by our DFT code.", "As the Fermi level rises through the gap, the defect's charge goes from +1 to 0, then −1. (+1/0) lies 1.03 eV above the valence-band top and 0.99 eV below the conduction-band bottom. (0/−1) lies 1.18 eV above the valence-band top and 0.84 eV below the conduction-band bottom.", "Counting from the valence-band top, the study from r²SCAN+rVV10's energies, in the same gap, has (+1/0) at 0.90 eV; (0/−1) at 1.25 eV.", "At a charge of +1, it has 1 Se at 1.54 Å. At a charge of 0, with one unpaired electron and 71% of the atoms' spin on one Cu, three Se and one H, it has 1 Cu at 1.69 Å and 1 Nb at 1.96 Å. At a charge of −1, it has 1 Nb at 1.83 Å and 1 Cu at 2.01 Å.", "The charge 0 is stable by only 0.07 eV, which is within this method's error, so it may not be stable at all."]}, "run_times": {"this_property": ["Our DFT code, r²SCAN single point, 2 runs (8 atoms): 7 s (48 k-points) and 19 s (192 k-points) on 4 vCPUs (AMD EPYC).", "Our DFT code, r²SCAN single point with band energies, 2 runs (8 atoms, 48 k-points): 14 s (bands at 20 k-points) and 38 s (bands at 41 k-points) on 4 vCPUs.", "Our DFT code, HSE06 single point with band energies (8 atoms, 5×5×5 k-mesh, bands at 7 k-points): 2.3 min on 16 vCPUs (Intel Xeon).", "Our DFT code, r²SCAN single point with band energies (8 atoms, 5×5×5 k-mesh, bands at 4 k-points): 8 s on 4 vCPUs (AMD EPYC).", "Our DFT code, r²SCAN DFPT Γ-point phonons, permittivity and Born charges with their ground state (8 atoms, 5×5×5 k-mesh, further k-points of its own for the field's response): 36 s on 16 vCPUs (Intel Xeon).", "pydefect, finite-size charge corrections, 13 runs: 2 to 3 s each on 4 vCPUs (AMD EPYC), summing to 29 s.", "Its runs, timed or not, include those on the perfect crystal, and the semilocal search for the defect's structures."]}}